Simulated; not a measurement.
{"formula": "K2Mg(CO3)2", "space_group": "R-3m", "property": "relaxed structure and ground state", "method": {"name": "HSEsol", "program": "dft", "in_general": "The crystal is relaxed with density functional theory in a plane-wave PAW code, using HSEsol, a hybrid of PBEsol with a quarter of exact exchange at short range, with spin. DFT starts from a learned potential's guess (PET-MAD or PET-OMat) where that lies near the starting structure, and from the starting structure too where the guess goes far. A few collinear magnetic orders are tried wherever a moment survives, and the relaxation keeps the starting symmetry unless such an order lowers it. All this is at 0 K, for perfectly ordered crystals, without zero-point energy, spin–orbit coupling, a Hubbard U or long-range dispersion forces. Here r²SCAN relaxes each crystal first and searches its magnetic orders. HSEsol then relaxes it again on a coarser k-mesh, and its energy is corrected to the usual mesh by the change that r²SCAN shows between the two. In HSE06, where we tested it, that leaves an error of about 2 meV per atom in an insulator, and up to 20 in a metal. Where both functionals give a crystal no moments and a gap of over 0.15 eV, and r²SCAN shows that the coarser mesh displaces its structure, that is corrected in the same way.", "caveats": ["HSEsol keeps HSE06's screening length, which HSE06's authors chose partly by its agreement with 13 solids' measured band gaps, and this crystal may have been among them."]}, "values": {"volume_Å3_per_atom": 11.78, "density_g_per_cm3": 2.85, "formation_energy_eV_per_atom": -2.03, "band_gap_eV": 6.19, "least_direct_gap_eV": 6.19, "magnetic_order": "none"}, "structure": {"cell": {"a": 5.112, "c": 17.18}, "sites": [["K", "6c", 0, 0, 0.2104], ["Mg", "3a", 0, 0, 0], ["C", "6c", 0, 0, 0.4041], ["O", "18h", 0.1444, 0.8556, 0.5947]], "relaxed_in": "HSEsol", "starting_structure": "a calculated one from the Materials Project", "before_relaxation": {"space_group": "R-3m", "cell": {"a": 5.16, "c": 17.102}, "sites": [["K", "6c", 0, 0, 0.2105], ["Mg", "3a", 0, 0, 0], ["C", "6c", 0, 0, 0.4041], ["O", "18h", 0.1446, 0.8554, 0.5947]]}}, "notes_on_the_results": {"notes": ["Relaxed K₂Mg(CO₃)₂: space group R-3m, 11 atoms in the primitive cell, 11.78 Å³ per atom, 2.85 g/cm³", "Neighbours: K has 9 O (6 at 2.71 and 3 at 2.91 Å), 4 C (3 at 3.08 and 1 at 3.33 Å) and 3 K at 3.31 Å [3 more O at 3.59 Å]. Mg has 6 O at 2.08 Å [MgO₆ octahedron]. C has 3 O at 1.28 Å and 4 K (3 at 3.08 and 1 at 3.33 Å). O has 1 C at 1.28 Å, 1 Mg at 2.08 Å and 3 K (2 at 2.71 and 1 at 2.91 Å). The shortest K–Mg distance is 3.61 Å.", "Formation energy: −2.030 eV per atom, from bcc K (space group Im-3m), hcp Mg (space group P6_3/mmc), graphite (space group P6_3/mmc) and O₂ molecules.", "Magnetism: no moments.", "r²SCAN had relaxed the crystal to 11.98 Å³ per atom.", "Band gap (HSEsol): 6.19 eV, direct, at Γ. On this structure r²SCAN's gap is 4.98 eV, and direct."]}, "run_times": {"this_calculation": ["r²SCAN single point, 4 runs (11 atoms): from 4 s (25 k-points) to 10 s (320 k-points) on 4 vCPUs (AMD EPYC), summing to 30 s.", "r²SCAN relaxation (11 atoms, 108 k-points, 6 steps): 8 s on 4 vCPUs (AMD EPYC).", "HSEsol relaxation (11 atoms, 25 k-points, 5 steps): 71 s on 16 vCPUs (Intel Xeon).", "r²SCAN single point with band energies, 2 runs (11 atoms, 108 k-points): 4 s (bands at 3 k-points) and 10 s (bands at 65 k-points) on 4 vCPUs (AMD EPYC).", "HSEsol single point (11 atoms, 50 k-points): 10 s on 16 vCPUs (Intel Xeon).", "Together these used 25 vCPU-minutes."]}}